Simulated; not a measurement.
{"step": "NiCp(NO)* → Ni(NO)* + (Cp)*", "covered_by": "CH3*, 6 in the cell, or 6.4 a nm²", "abbreviations": {"Cp": "cyclopentadienyl, C5H5"}, "face": "NiAl(110)", "about": "Part of a network of reactions for the thermal atomic layer deposition of NiAl on itself. The slab was cut from the crystal at rev-vdW-DF2's lattice (a = 2.881 Å), and is 6.2 Å thick, with its lowest 50% of atoms held and Al and Ni outermost. In rev-vdW-DF2 it had the lowest surface energy of 8 endings of 5 low-index faces that aren't polar, each in its smallest cell, at chemical potentials midway between those of the film's equilibria with its two neighbouring solids. In rev-vdW-DF2's tests of this slab with Cl, CO and an adatom, a finer k-mesh than the energies' moved an energy of adsorption by up to 0.02 eV (1.2%), a wider cell (where the site was the same) by 0.01 eV (1.1%), and more held layers by 0.04 eV (2.9%), where the percentages are of those energies' mean size.", "method": "Plane-wave PAW DFT in our DFT code. rev-vdW-DF2 made the structures and vibrations, from starts that learned potentials proposed, and r²SCAN+rVV10, optB88-vdW and RPBE are single points on those structures. optB88-vdW is close kin to rev-vdW-DF2, so their agreement shows little. RPBE has no dispersion, so it binds large fragments too weakly, to the slab and to each other. A star marks what is adsorbed. Energies are electronic, with no zero-point energy unless they say so. PET-MAD ran with D3 dispersion. The slab is Al32Ni32, with its lowest 32 atoms held, in a cell of 0.94 nm² by 25 Å, with a dipole correction. Its k-mesh is 2×2 shifted for structures and 3×3 for energies, which are extrapolated from a Gaussian smearing of 0.2 eV. Each energy had a search for lower electronic states. rev-vdW-DF2's also tested for a magnet, and the other methods have spin only where it found one. In a bond or a structure the slab's atoms are marked (s) and the layer's (l), and z is from the slab's highest atom under the layer alone. Atoms count as bonded within 1.22 times the sum of their covalent radii plus 0.1 Å, and hollows of different stacking aren't told apart. Wavenumbers are with the slab held still, so by the reduced mass the stretch of a bond to one of its atoms is too low, by up to about half where that atom is much the lighter. The layer is held still too, so the stretch of a heavy atom's bond to one of its light atoms can be several times too low. The layer's copies are spectators, and whatever the equation names is added to them. Every structure has that same count, which stay whole on the slab but are arranged anew, and its energy is taken against the layer alone, as its own search arranged it, which needn't be the lowest way. What is added can squeeze the spectators into the rest of a small cell, which can cost more than on a wide face at this coverage. Only a metal atom that is added, bare or in a complex, may bond to spectators, and not if one of its ligands is their like. Any other bond to one counts as another species, and so as another step. Whether such a layer would form, or last at a process's temperature, isn't tested here. Each reactant and product is at its lowest found, in a cell of its own with the whole layer. But NiCp(NO)* was sought by landing the free molecule, so a lower form may lie behind a barrier. A path may pass through such a form, and the values still count from the given one.", "the_layer_alone_in_rev-vdW-DF2": {"copies_by_their_bonds": {"C to 1 Al and 2 Ni": 4, "C to 1 Al": 2}}, "search": "The learned potential PET-MAD began 64 scans, tried tops in 160 further arrangements of the spectators, and refined the lowest. A further search put DFT's top on the clean face among the spectators. DFT tried only the lowest few paths, and a lower one may exist. Moves between sites, of the spectators too, are taken to be faster than the step.", "known_errors": ["Against 15 barriers of small molecules on Ru, Rh, Ir and NiAl, derived from measurements (three are those of functionals that match molecular beams, one of them RPBE), the mean absolute error was 0.41 eV (46% of the mean size) in rev-vdW-DF2, 0.50 (55%) in r²SCAN+rVV10, 0.35 (39%) in optB88-vdW and 0.16 (18%) in RPBE. On average rev-vdW-DF2 put the 7 from the gas 0.56 eV (77%) too low, the 5 splittings on the surface 0.29 eV (31%) too low and the 3 recombinations 0.28 eV (22%) too high. In rev-vdW-DF2, 29 differences between them of over 0.2 eV (0.87 on average) were 58% off, and 86% had the right sign. So rev-vdW-DF2 missed our pass mark (0.2 eV and 25%, with differences under 50% off and 85% right in sign). RPBE met it. Trends between faces are barely tested. No measured case had a halogen, a precursor or a large ligand, or was on Mo or a silicide.", "In all 26 whole reactions that were checked against tabulated enthalpies (of metal halides, carbonyls and RuO₄), all four methods put the way from the gaseous precursor to the film too far uphill, by a mean 1.6 to 1.9 eV a molecule (47% to 57% of the mean size). Their spread doesn't show this error, and how it's shared among the steps is unknown.", "That check is of clean faces. Among spectators only two values were checked, water's binding among O on Ru and CO's barrier to burning among O on Rh (with 0.44 of a layer, against the measured 0.5), and the mean absolute error was 0.18 eV (20% of the mean size) in rev-vdW-DF2, 0.33 (37%) in r²SCAN+rVV10, 0.18 (21%) in optB88-vdW and 0.27 (30%) in RPBE. These are too few for a pass.", "A lower arrangement may exist. A fragment that is no step's reactant has seldom had such a start.", "Of 161 random states and tops on covered faces, a search twice as long from another seed found one lower by over 0.1 eV for 29 (18%), by 1.12 eV at most, and only a higher one for 25. It found one for 1 of the 2 that had none.", "In 14 random cases with no spin in the narrower cells, VASP's r²SCAN+rVV10 gave the saddles' heights over their two ends within 0.008 eV of this program's on average (1.0% of their mean size), and 0.04 eV at worst."], "outcome": "On the lowest proposed path DFT couldn't converge this step's saddle, so the barrier is only an estimate, which may be too high or too low. The top is no stationary point: DFT relaxed it with its reacting coordinates held where PET-MAD's path was highest, and with springs on any other bond within the adsorbate that was about to part. Its distances from the slab were held too, as a first relaxation slid away from that point or was otherwise unsound. ", "top_above_the_reactants_eV": {"clean": {"rev-vdW-DF2": 1.62, "r²SCAN+rVV10": 1.82, "optB88-vdW": 1.64, "RPBE": 1.98}}, "top_above_the_free_molecule_eV": {"clean": {"rev-vdW-DF2": -0.48, "r²SCAN+rVV10": -0.69, "optB88-vdW": -0.59, "RPBE": 1.4}}, "entrance": "PET-MAD pressed the molecule through the layer onto the slab and lifted it off in several ways, and DFT relaxed only the highest point of the lowest one or two, with the height of its centre held and springs that keep its bonds from stretching far, which can raise it. A point whose layer then moved by over 0.8 Å is passed over, so the easiest way in may be lower. It lay 5.2 Å from the slab, and at -0.22 eV against the free molecule in rev-vdW-DF2. So no clear barrier over the gas was seen, but the potential may hide one further in.", "in_rev-vdW-DF2": {"apart": {"NiCp(NO)*": "Ni to 1 Al and 1 Ni; N to 1 Al and 1 Ni; O to 1 Al and 1 Ni"}, "at_the_top": {"bonds_to_the_slab_Å": {"Ni1–Ni(s)": [2.36, 2.4], "Ni1–Al(s)": [2.38, 2.76], "N12–Ni(s)": [1.88], "N12–Al(s)": [1.91, 2.27], "O13–Al(s)": [1.85]}, "own_bonds_Å": {"C2–C4": 1.42, "C4–C6": 1.43, "C6–C8": 1.39, "C2–C10": 1.41, "C8–C10": 1.44, "Ni1–N12": 1.82, "N12–O13": 1.42}, "bader_charge_e": -2.07, "bader_charges_e": {"Ni1": -0.08, "C2": -0.08, "C4": -0.06, "C6": -0.07, "C8": -0.07, "C10": -0.08, "N12": -0.9, "O13": -0.84}, "work_function_eV": {"the_layer_alone": 3.91, "with_it": 5.13}, "moment_of_the_cell_μB": 0.57, "wavenumbers_cm-1": "76i 31i 22 40 62 96 128 162 172 181 298 365 423 485 539 542 561 648 689 699 740 836 846 860 916 941 980 1020 1119 1181 1222 1253 1389 1448 3105 3106 3120 3132 3142", "to_the_nearest_spectators_Å": ["Ni1–H(l) 2.30", "O13–H(l) 2.46", "O13–H(l) 2.47"]}}, "notes": ["In RPBE the reactant lies above the free molecule at this structure, so barriers and rates from that state mean little there."], "run_times": ["a search for a fragment's layers with the learned potential PET-MAD (128 atoms): 3,520 s on 16 vCPUs (AMD EPYC).", "anneals by molecular dynamics, and relaxations with a learned potential, and not DFT (88 atoms): 112 s on one shared H100.", "relaxations with a learned potential, and not DFT (88 atoms): 1 s on one shared H100.", "rev-vdW-DF2 relaxation of a slab in our DFT code, 5 runs (88 atoms): 38 to 167 s each on 16 vCPUs (AMD EPYC, Intel Xeon).", "rev-vdW-DF2 single point on a slab in our DFT code, with a search for lower electronic states, 3 runs (88 atoms): 25 to 207 s each on 16 vCPUs (AMD EPYC, Intel Xeon).", "a search for a fragment's poses with the learned potential PET-MAD (77 atoms): 997 s on 16 vCPUs (AMD EPYC).", "a search for a step's saddles with the learned potential PET-MAD, 3 runs (77 to 101 atoms): 1,518 to 4,728 s each on 16 vCPUs (AMD EPYC, Intel Xeon).", "a search for a fragment's poses among spectators with the learned potential PET-MAD (101 atoms): 1,146 s on 16 vCPUs (AMD EPYC).", "rev-vdW-DF2 search for a saddle and its ends in our DFT code, with the learned potential PET-MAD choosing the steps (101 atoms): 1,703 s on 16 vCPUs (AMD EPYC).", "r²SCAN+rVV10 single point on a slab in our DFT code, with a search for lower electronic states (88 atoms): 185 s on 16 vCPUs (Intel Xeon).", "optB88-vdW single point on a slab in our DFT code, with a search for lower electronic states (88 atoms): 112 s on 16 vCPUs (Intel Xeon).", "RPBE single point on a slab in our DFT code, with a search for lower electronic states (88 atoms): 23 s on 16 vCPUs (AMD EPYC).", "rev-vdW-DF2 relaxation of a held top in our DFT code, with the learned potential PET-MAD choosing the steps (101 atoms): 286 s on 16 vCPUs (AMD EPYC).", "rev-vdW-DF2 single point on a slab in our DFT code, with a search for lower electronic states (101 atoms): 275 s on 32 vCPUs (Intel Xeon).", "r²SCAN+rVV10 single point on a slab in our DFT code, with a search for lower electronic states (101 atoms): 253 s on 32 vCPUs (AMD EPYC).", "optB88-vdW single point on a slab in our DFT code, with a search for lower electronic states (101 atoms): 221 s on 32 vCPUs (Intel Xeon).", "RPBE single point on a slab in our DFT code, with a search for lower electronic states (101 atoms): 144 s on 32 vCPUs (AMD EPYC).", "rev-vdW-DF2 force constants of an adsorbate by finite differences in our DFT code, 3 runs (101 atoms): 540 to 2,413 s each on 16 vCPUs (Intel Xeon)."]}